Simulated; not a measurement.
{"formula": "Ca4Rh", "space_group": "I4_1/amd", "property": "Bader charges", "method": {"name": "r²SCAN, with Bader's analysis of the density", "program": "our DFT code", "known_error": "In our tests on over 100 crystals, our DFT code's and VASP's mean charges of an element differed by 0.01 e in the median, and by about 0.3 e at most, in perchlorates, where our DFT code's match a calculation with all the electrons."}, "notes": ["A Bader charge is not an oxidation state: in a salt it's usually smaller, and in an alloy it also counts how the atoms share the space.", "Our own script averages the atoms' charges, and gives any maximum of the density on a bond between two like atoms of a non-metal or metalloid to those atoms.", "Electrons between the atoms, as in an electride, count as an atom's unless the density has a maximum there."], "values": {"mean_charges_e": {"Ca": 0.95, "Rh": -3.38}, "mean_basin_volumes_Å3": {"Ca": 24.7, "Rh": 62.3}, "electrons_outside_the_atoms_per_formula_unit": 0.43}, "structure": {"origin_choice": 2, "cell": {"a": 9.059, "c": 8.287}, "sites": [["Ca", "16h", 0, 0.0503, 0.1948], ["Rh", "4a", 0, 0.75, 0.125]], "relaxed_in": "r²SCAN", "starting_structure": "a calculated one, made by putting other elements into a structure from the Materials Project or the Crystallography Open Database and relaxing it with the learned potential PET-OMat"}, "ground_state": {"method": "r²SCAN", "program": "our DFT code", "energy_above_hull_meV_per_atom": 3, "magnetic_order": "none"}, "notes_on_the_results": {"notes": ["The density has maxima away from the nuclei, whose 0.43 electrons per formula unit belong to no atom.", "The basins leave out 5% of the cell, where the density is under 0.001 electrons per bohr³ or belongs to no atom."]}, "run_times": {"this_property": ["Our DFT code, r²SCAN single point with Bader charges (10 atoms, 256 k-points): 25 s on 4 vCPUs (AMD EPYC)."]}}